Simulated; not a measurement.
{"formula": "Ba3Tb2P4S16", "space_group": "Pbcn", "property": "the gap in a hybrid whose exact exchange follows the crystal's screening at every distance", "method": {"name": "a range-separated dielectric-dependent hybrid, starting from the crystal as relaxed in r²SCAN", "program": "dft", "run_in": "DD-RSH-CAM", "in_general": "DD-RSH-CAM (Chen et al., 2018, Phys. Rev. Materials 2, 073803) has full exact exchange at short range, and at long range a share 1/ε∞, by r²SCAN. Elements beyond Ni bring spin–orbit coupling, except beside some lanthanides. Zero-point motion is omitted. On 37 semiconductors without O or Cu, at measured cells, its mean error was 0.16 eV, and plain HSE06's 0.22. Many oxides' gaps are 0.5 to 1 eV too wide. The DFT code gives the permittivity, the screening and the levels. Our own scripts fit the range, and find the band edges, taking levels between the k-mesh's points from a like hybrid of shorter range.", "caveats": ["Our PAW files hold the 4f electrons of Tb in the core, as those of a trivalent ion, so its 4f moments and levels are left out unless a method treats that shell by name."]}, "notes": ["The DFT code calculated the crystal as relaxed in r²SCAN, with no atom moved, and made its orbitals self-consistent in the dielectric-dependent hybrid DD-RSH-CAM. Here its share of exact exchange falls from 100% at short range to 21.1% at long range, and the rest is PBE's. The share is half way down when two electrons are 0.38 Å apart.", "The 4f electrons of Tb are held in the core, so this is the gap between the other bands, and any 4f level inside it is missed. The hybrid's stated error wasn't measured on such crystals.", "The DFT code can't include spin–orbit coupling with that core."], "structure": {"cell": {"a": 19.291, "b": 10.359, "c": 12.725}, "sites": [["Ba", "4c", 0, 0.1171, 0.25], ["Ba", "8d", 0.2272, 0.2107, 0.6082], ["Tb", "8d", 0.0735, 0.372, 0.8875], ["P", "8d", 0.1028, 0.4956, 0.1399], ["P", "8d", 0.131, 0.0625, 0.9515], ["S", "8d", 0.017, 0.388, 0.0996], ["S", "8d", 0.0322, 0.1192, 0.9147], ["S", "8d", 0.0688, 0.3204, 0.6691], ["S", "8d", 0.1467, 0.0695, 0.1119], ["S", "8d", 0.1498, 0.1151, 0.3943], ["S", "8d", 0.152, 0.4342, 0.2691], ["S", "8d", 0.1677, 0.4945, 0.5147], ["S", "8d", 0.1918, 0.2076, 0.8865]], "relaxed_in": "r²SCAN", "starting_structure": "a measured one from the Crystallography Open Database"}, "values": {"band_gap_by_DD-RSH-CAM_in_eV": 4.12, "excess_of_the_least_direct_gap_over_the_band_gap_by_DD-RSH-CAM_in_eV": 0.01, "electronic_permittivity_by_r²SCAN": 4.73, "inverse_range_of_the_screening_in_Å⁻¹": 1.24}, "notes_on_the_results": {"notes": ["The share at long range is the inverse of the electronic permittivity, which by perturbation theory in r²SCAN is 4.73, the mean of the principal values 4.59, 4.74 and 4.86.", "The inverse range, μ = 1.24 Å⁻¹, is fitted to the screening, as calculated at 5794 wavevectors in the random-phase approximation on r²SCAN's bands.", "Band gap in DD-RSH-CAM, without spin–orbit coupling: 4.12 eV, indirect, from Γ to a point near k = (0.06, 0.19, 0.21). At their nearest, the two edges' k-points lie 0.16 Å⁻¹ apart. The least direct gap is 4.13 eV, at a point near k = (0, 0, 0.17). Here k is in the reciprocal axes of the conventional cell."]}, "run_times": {"this_calculation": ["r²SCAN DFPT permittivity and Born charges with their ground state (100 atoms, 8 k-points, 48-point k-mesh for the field's response in a reduced basis): 54 min on 32 vCPUs (Intel Xeon).", "RPA@r²SCAN dielectric matrix at one q-point with its ground state (100 atoms, 1 k-point, 10,608 empty bands, 100 eV screening cutoff): 1.7 h on 32 vCPUs (Intel Xeon).", "DD-RSH-CAM single point (100 atoms, 2 k-points): 26 min on 32 vCPUs (Intel Xeon).", "DD-RSH-CAM's screened stand-in single point with band energies (100 atoms, 2 k-points, bands at 2 k-points): 2.1 h on 32 vCPUs (Intel Xeon).", "Together these used 167 vCPU-hours."]}}